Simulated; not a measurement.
{"formula": "InAlAs2", "space_group": "P-4m2", "property": "point defect", "of": {"defect": "As on In's site"}, "method": {"name": "DD-RSH-CAM supercell at one k-point, with the atoms held where r²SCAN+rVV10 left them after a search in PBEsol, and corrected for its size", "program": "VASP 6.6.1, with our DFT code for the band gap and the permittivities, and pydefect 0.10.1 for the correction", "known_error": "This sort of defect wasn't checked systematically, but donors' levels deeper than 0.1 eV were 0.4 eV from measured ones on average, and anion vacancies' 0.2 eV."}, "notes": ["Charges from +2 to 0 were calculated, in a supercell of 48 atoms whose images lie 11.0 Å apart. There, at one mean-value k-point, away from Γ, VASP relaxed nine defect structures with PBEsol, and then, with r²SCAN+rVV10, the best at each charge that the defect held. A relaxation stops, often at its first step in the second functional, once it is predicted to gain under 4 meV more in the first or 8 meV in the second, and that gain is counted. One that runs out of steps may have up to 50 meV left. The size correction (after Kumagai and Oba) uses a static permittivity of 12.1 to 12.3 by axis.", "Only the nearest neighbours are listed, so longer bonds may be left out.", "The remaining notes are on the crystal's structure and ground state.", "The gap in r²SCAN+rVV10 is typically 20 to 30% too narrow, by our tests."], "caution": "Some of these results are doubtful; see the notes after them.", "values": {"host_band_gap_eV": 1.68, "stable_charges": [2, 1, 0], "further_charges_may_be_stable": true, "transition_levels": [{"charges": "+2/+1", "above_valence_band_eV": 0.5, "below_conduction_band_eV": 1.17}, {"charges": "+1/0", "above_valence_band_eV": 0.89, "below_conduction_band_eV": 0.78}]}, "structure": {"cell": {"a": 4.144, "c": 5.875}, "sites": [["In", "1a", 0, 0, 0], ["Al", "1c", 0.5, 0.5, 0.5], ["As", "2g", 0, 0.5, 0.2714]], "relaxed_in": "r²SCAN+rVV10", "starting_structure": "a calculated one, made by putting other elements into a structure from the Materials Project or the Crystallography Open Database and relaxing it with the learned potential PET-OMat"}, "ground_state": {"method": "r²SCAN+rVV10", "program": "our DFT code", "energy_above_hull_meV_per_atom": 12, "magnetic_order": "none"}, "notes_on_the_results": {"notes": ["VASP then ran DD-RSH-CAM on three of the defect's structures and on the perfect cell, with the atoms held. Those are the states that were stable in r²SCAN or might become so, and the hybrid hasn't tested any other charge. The valence-band top is the perfect cell's highest level, moved by r²SCAN's step from its k-point to the true top, and the gap of 1.7 eV is DD-RSH-CAM's by our DFT code. DD-RSH-CAM's share of exact exchange falls from 100% at short range to 10% at long range, which is the inverse of the crystal's electronic permittivity, and is half way between at 0.4 Å.", "As the Fermi level rises through the gap, the defect's charge goes from +2 to +1, then 0. (+2/+1) lies 0.50 eV above the valence-band top and 1.17 eV below the conduction-band bottom. (+1/0) lies 0.89 eV above the valence-band top and 0.78 eV below the conduction-band bottom. No negative state was found to be stable in the gap.", "Counting from the valence-band top, the study from r²SCAN+rVV10's energies, in HSE06's gap of 1.5 eV, has (+2/+1) at 0.29 eV; (+1/0) at 0.71 eV. That puts (+2/+1) 1.24 eV and (+1/0) 0.82 eV below HSE06's conduction-band bottom.", "At a charge of +2, it has 4 As at 2.49 Å, where In had 4 As at 2.61 Å. At a charge of +1, with one unpaired electron and 79% of the atoms' spin on five As, it has 4 As at 2.54 Å, where In had 4 As at 2.61 Å. At a charge of 0, it has 4 As at 2.61 Å, where In had 4 As at 2.61 Å.", "No run was made at a negative charge, since the search stops where PBEsol shows no level of the defect's own for more electrons, so such a state isn't ruled out.", "The remaining notes are on the crystal's structure and ground state.", "Another structure of this formula, one from Alexandria in space group I-42d, lies 12 meV per atom below the crystal."]}, "run_times": {"this_property": ["Our DFT code, r²SCAN DFPT permittivity and Born charges with their ground state (4 atoms, 216 k-points, 1,000-point k-mesh for the density and further k-points of its own for the field's response): 91 s on 4 vCPUs (AMD EPYC).", "Our DFT code, RPA@r²SCAN dielectric matrix at one q-point with its ground state (4 atoms, 4 k-points, 906 empty bands, 150 eV screening cutoff): 3 s on 16 vCPUs (AMD EPYC).", "Our DFT code, DD-RSH-CAM single point (4 atoms, 245 k-points): 14 s on 16 vCPUs (AMD EPYC).", "Our DFT code, DD-RSH-CAM's screened stand-in single point with band energies (4 atoms, 245 k-points, bands at 4 k-points): 40 s on 16 vCPUs (AMD EPYC).", "Our DFT code, r²SCAN single point, 2 runs (4 atoms): 4 s (96 k-points) and 5 s (392 k-points) on 4 vCPUs (AMD EPYC).", "Our DFT code, r²SCAN single point with band energies, 3 runs (4 atoms): from 3 s (96 k-points, bands at 14 k-points) to 5 s (96 k-points, bands at 78 k-points) on 4 vCPUs (AMD EPYC), summing to 12 s.", "Our DFT code, HSE06 single point with band energies (4 atoms, 245 k-points, bands at 4 k-points): 38 s on 16 vCPUs (AMD EPYC).", "Our DFT code, r²SCAN DFPT Γ-point phonons, permittivity and Born charges with their ground state (4 atoms, 216 k-points, 1,000-point k-mesh for the density and further k-points of its own for the field's response): 79 s on 4 vCPUs (Intel Xeon 6975P-C).", "pydefect, finite-size charge corrections, 9 runs: 2 to 3 s each on 4 vCPUs (AMD EPYC), summing to 22 s.", "Its runs, timed or not, include those on the perfect crystal, and the semilocal search for the defect's structures."]}}